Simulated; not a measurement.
{"formula": "BiF3", "space_group": "Pnma", "property": "spin–orbit splittings at the band edges", "method": {"name": "r²SCAN with spin–orbit coupling", "program": "dft", "known_error": "In our tests on 11 semiconductors with no atom heavier than tellurium, r²SCAN's split-off energies were typically 5% under the measured ones (in Carrier and Wei, arXiv:cond-mat/0403409), while its gaps are usually too narrow, and its spin splittings have had only one test against measurement (Sakano et al., arXiv:1205.3005)."}, "notes": ["The bands, and so the gap, were made self-consistent with spin–orbit coupling, with no atom moved.", "The crystal has an inversion, which with time reversal keeps every level twofold, so no band's spins are split.", "Coordinates of k are in the reciprocal axes of the conventional cell.", "The remaining notes are on the crystal's structure and ground state.", "A crystal with this formula and space group has been made, but this one began from another, predicted structure, and needn't have the same arrangement of atoms.", "Without spin–orbit coupling, the gap in r²SCAN of a compound of Pb, Bi or Po can be far wider than the real one, as it is in PbTe and Bi₂Te₃.", "With spin–orbit coupling a gap in r²SCAN is usually too narrow, so it needn't be nearer the real one than the gap without."], "values": {"r²SCAN_gap_without_the_coupling_eV": 5.32, "r²SCAN_gap_with_the_coupling_eV": 4.22, "valence_top_at": "near k = (0.17, 0, 0)", "conduction_bottom_at": "near k = (0, 0.25, 0.21)", "valence_spin_splitting_meV": 0, "valence_spin_splitting_coefficient_α_eV_Å": 0, "conduction_spin_splitting_meV": 0, "conduction_spin_splitting_coefficient_α_eV_Å": 0}, "structure": {"cell": {"a": 6.552, "b": 7.051, "c": 4.814}, "sites": [["Bi", "4c", 0.1369, 0.25, 0.0356], ["F", "4c", 0.4634, 0.25, 0.8759], ["F", "8d", 0.164, 0.5594, 0.8593]], "relaxed_in": "r²SCAN", "starting_structure": "a guess, made by putting other elements into a known structure and scaling its cell"}, "ground_state": {"method": "r²SCAN", "program": "dft", "energy_above_hull_meV_per_atom": 0, "magnetic_order": "none"}, "notes_on_the_results": {"notes": ["Without the coupling, neither edge is a threefold level that lies clear of the other bands, so no split-off energy is given.", "The remaining notes are on the crystal's structure and ground state.", "The crystal's relaxation began in space group Pna2_1 with 16 atoms in the primitive cell, and ended within 0.03 Å of the higher symmetry of space group Pnma."]}, "run_times": {"this_property": ["r²SCAN+SOC single point with band energies (16 atoms, 48 k-points, with a search for the band edges over many further k-points): 13 s on 16 vCPUs (AMD EPYC)."]}}